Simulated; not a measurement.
{"formula": "RbNaAg2Br4", "space_group": "I222", "property": "Bader charges", "method": {"name": "r²SCAN+rVV10, with Bader's analysis of the density", "program": "our DFT code", "known_error": "In our tests on over 100 crystals, our DFT code's and VASP's mean charges of an element differed by 0.01 e in the median, and by about 0.3 e at most, in perchlorates, where our DFT code's match a calculation with all the electrons."}, "notes": ["A Bader charge is not an oxidation state: in a salt it's usually smaller, and in an alloy it also counts how the atoms share the space.", "Our own script averages the atoms' charges, and gives any maximum of the density on a bond between two like atoms of a non-metal or metalloid to those atoms.", "The remaining notes are on the crystal's structure and ground state.", "r²SCAN+rVV10 puts Cu's and Ag's filled d levels too high, so such a compound's gap is typically 1 to 2 eV too narrow, and can close."], "values": {"mean_charges_e": {"Rb": 0.84, "Na": 0.87, "Ag": 0.44, "Br": -0.65}, "mean_basin_volumes_Å3": {"Rb": 27.1, "Na": 10.2, "Ag": 23.6, "Br": 38.4}}, "structure": {"cell": {"a": 7.434, "b": 7.842, "c": 8.31}, "sites": [["Rb", "2a", 0, 0, 0], ["Na", "2c", 0, 0, 0.5], ["Ag", "4j", 0, 0.5, 0.1752], ["Br", "8k", 0.2338, 0.2036, 0.3156]], "relaxed_in": "r²SCAN+rVV10", "starting_structure": "a calculated one from the Alexandria database"}, "ground_state": {"method": "r²SCAN+rVV10", "program": "our DFT code", "energy_above_hull_meV_per_atom": 57, "magnetic_order": "none"}, "run_times": {"this_property": ["Our DFT code, r²SCAN+rVV10 single point with Bader charges (8 atoms, 192 k-points): 37 s on 4 vCPUs (Intel Xeon)."]}}